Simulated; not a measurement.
{"formula": "SrVP", "space_group": "P4/nmm", "property": "plasma frequency and Fermi velocity", "method": {"name": "r²SCAN+rVV10", "program": "The DFT code and BoltzTraP2 26.3.1", "known_error": "In our tests on 28 metals, its plasma frequencies missed the measured ones by 13% in the median and were mostly too high, most of all in the magnets Fe and FeSn, at 1.7 and 2.6 times the measured."}, "notes": ["BoltzTraP2 interpolated the bands from 910 irreducible k-points. The sums over the Fermi surface are at 300 K, without spin–orbit coupling. The plasma frequency is Drude's, unscreened. All electrons are taken to have one mean free path λ, which isn't calculated. Correlations that make electrons heavier are left out.", "These are the figures of the magnetic order that is given, and can change much with that order."], "caution": "The crystal's structure or ground state is in some doubt; see the notes after the results.", "values": {"plasma_frequency_eV": 1.54, "rms_fermi_velocity_1e5_m_per_s": 3.53, "resistivity_times_mean_free_path_1e-16_ohm_m2": 77.3, "lowest_plasma_frequency_eV": 0.85, "highest_plasma_frequency_eV": 1.79, "resistivity_times_mean_free_path_along_best_axis_1e-16_ohm_m2": 58.7, "resistivity_times_mean_free_path_along_worst_axis_1e-16_ohm_m2": 212}, "structure": {"origin_choice": 2, "cell": {"a": 3.79, "c": 9.915}, "sites": [["Sr", "2c", 0.25, 0.25, 0.3045], ["V", "2a", 0.75, 0.25, 0], ["P", "2c", 0.25, 0.25, 0.8454]], "relaxed_in": "r²SCAN+rVV10", "starting_structure": "a calculated one from the Alexandria database"}, "ground_state": {"method": "r²SCAN+rVV10", "program": "dft", "energy_above_hull_meV_per_atom": 103, "magnetic_order": "antiferromagnetic"}, "notes_on_the_results": {"notes": ["The plasma frequency is 1.79 eV in the ab plane and 0.85 along c, with a root mean square of 1.54. On their own k-mesh, these sums have 0.17 states per eV and atom at the Fermi level.", "The resistivity times λ is 58.7 × 10⁻¹⁶ Ω m² in the ab plane and 212 along c, with a harmonic mean of 77.3.", "The remaining notes are on the crystal's structure and ground state.", "Only some starts reach its moments, and DFT often gives such a metal moments that the real one lacks, so this one's may not be real."]}, "run_times": {"this_property": ["r²SCAN+rVV10 single point with band energies, 7 runs (6 atoms, 784 k-points, spin-polarised): from 9 s (bands at 60 k-points) to 42 s (bands at 910 k-points) on 16 vCPUs, summing to 2.9 min.", "BoltzTraP2, band interpolation and Boltzmann transport, 4 runs (6 atoms, 10 bands): from 3 s (60 irreducible k-points) to 9 s (910 irreducible k-points) on 4 vCPUs (Intel Xeon), summing to 20 s.", "Together these used 48 vCPU-minutes."]}}